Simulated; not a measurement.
{"formula": "Ce2TiPdAs2O2", "space_group": "P-4m2", "property": "magnetic ground state among collinear orders", "method": {"name": "r²SCAN", "program": "dft", "known_error": "On compounds of Ce, Yb and the actinides in our tests, it told rightly whether a magnet has a net moment or is an antiferromagnet in 29 of 41, and gave moments to 30 of 43 that have no magnetic order. Its competing phases and elements may have used any of our builds. Put on one zero, their energies agreed within 0.13 meV per atom in nine of ten, but about one magnetic run in fifty ended in another state."}, "notes": ["The moments are spins alone, and a site's is that within a sphere whose radius is about 0.4 of its atom's shortest bond.", "r²SCAN leaves the 4f electron of trivalent Ce at the Fermi level, which can make an insulator a metal. A partly filled 4f shell has several states in r²SCAN, and a calculation can end in one that is up to 0.1 eV per atom above the lowest.", "r²SCAN can give a metal moments that are too large, or that the real one lacks, and can choose the wrong order.", "The moment on Ce is the spin alone, without the orbital moment, which opposes the spin and is usually larger."], "caution": "Some of these results are doubtful; see the notes after them.", "structure": {"cell": {"a": 4.075, "c": 8.836}, "sites": [["Ce", "2g", 0, 0.5, 0.3658], ["Ti", "1a", 0, 0, 0], ["Pd", "1b", 0.5, 0.5, 0], ["As", "2g", 0, 0.5, 0.8279], ["O", "1c", 0.5, 0.5, 0.5], ["O", "1d", 0, 0, 0.5]], "relaxed_in": "r²SCAN", "starting_structure": "a calculated one from the Open Quantum Materials Database"}, "values": {"magnetic_order": "antiferromagnetic", "kind_of_order_is_decided_in_this_method": false, "net_moment_μB_per_formula_unit": 0.0, "site_moments_μB": {"Ce": [0.84, -0.84]}, "list_of_orders": [{"order": "the ground state's order (spins opposed in half of the Ce–Ce pairs at 3.74 Å, all at 4.05 Å and half at 7.04 Å)", "energy_meV_per_magnetic_atom": -54}, {"order": "spins opposed in half of the Ce–Ce pairs at 3.74 Å, half at 4.05 Å and half at 7.04 Å", "energy_meV_per_magnetic_atom": -52}, {"order": "spins opposed in all of the Ce–Ce pairs at 3.74 Å, none at 4.05 Å and none at 7.04 Å (0.3 μB on Ti)", "energy_meV_per_magnetic_atom": -0.6}, {"order": "parallel spins (0.3 μB on Ti)", "energy_meV_per_magnetic_atom": 0}]}, "ground_state": {"method": "r²SCAN", "program": "dft", "energy_above_hull_meV_per_atom": 0}, "notes_on_the_results": {"notes": ["By their coarse meshes of k-points, the list's energies can be several meV off.", "The magnetic order is undecided, since the states that were compared may fill their orbitals differently. The values are for the one that ends lowest. Spins are opposed in half of the Ce–Ce pairs at 3.73 Å and in all at 4.07 Å. The spins form alternating (110) layers, 2.9 Å apart.", "This is the lowest state found from nine collinear starts. The list's distances and energies, per Ce, are from rougher runs with fewer k-points, on the structure relaxed from parallel spins. With the two compared states relaxed and with the full k-points, this state lies 47 meV per Ce below parallel spins. The list leaves out further states, from +5.7 up.", "In our runs on such 4f spins, the parallel order and the best opposed one mostly lie within a few meV, so a difference this large probably comes from another filling of the 4f orbitals. So the order is in doubt."]}}